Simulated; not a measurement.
{"formula": "HfFePt2", "space_group": "I4/mmm", "property": "magnetic ground state among collinear orders", "method": {"name": "r²SCAN", "program": "dft", "known_error": "On metals of V to Ni other than oxides and halides in our tests, it told rightly whether a magnet has a net moment or is an antiferromagnet in 82 of 96, made strong magnets' net moments 14% too large on average, and gave moments to 13 of 22 that have no magnetic order. Its competing phases and elements may have used any of our builds. Put on one zero, their energies agreed within 0.13 meV per atom in nine of ten, but about one magnetic run in fifty ended in another state."}, "notes": ["The moments are spins alone, and a site's is that within a sphere whose radius is about 0.4 of its atom's shortest bond.", "The values with spin–orbit coupling rest on a further run, with no atom moved and the spins started along c. All the others leave it out.", "Moments that are too large can reverse the polarisation's sign, as they do in iron.", "r²SCAN puts the magnetic metals Cr, Fe and Co too low in energy beside many of their compounds, so one that has been made can seem unstable, most of all where that element is among its competing phases.", "In our tests r²SCAN made most magnetic metals' net moments too large, a few by over half. A weak moment can be several times too large, and even a large one may not be real."], "caution": "Some of these results are doubtful; see the notes after them.", "structure": {"cell": {"a": 3.977, "c": 7.902}, "sites": [["Hf", "2a", 0, 0, 0], ["Fe", "2b", 0, 0, 0.5], ["Pt", "4d", 0, 0.5, 0.25]], "relaxed_in": "r²SCAN", "starting_structure": "a calculated one from the Alexandria database"}, "values": {"magnetic_order": "ferromagnetic", "kind_of_order_is_decided_in_this_method": true, "net_moment_μB_per_formula_unit": 2.84, "magnetisation_T": 0.53, "site_moments_μB": {"Hf": -0.17, "Fe": 2.98, "Pt": 0.13}, "spin_polarisation_at_fermi_level_percent": -26, "with_spin_orbit": {"sizes_of_spin_moments_μB": {"Hf": 0.16, "Fe": 2.98}, "net_spin_moment_μB_per_formula_unit": 2.83}, "without_it_on_the_same_k_points": {"sizes_of_spin_moments_μB": {"Hf": 0.17, "Fe": 2.98}, "net_spin_moment_μB_per_formula_unit": 2.83}, "list_of_orders": [{"order": "parallel spins", "energy_meV_per_magnetic_atom": 0}, {"order": "spins opposed in none of the Fe–Fe pairs at 3.98 Å and half at 4.85 Å", "energy_meV_per_magnetic_atom": 66}, {"order": "spins opposed in all of the Fe–Fe pairs at 3.98 Å and half at 4.85 Å", "energy_meV_per_magnetic_atom": 106}, {"order": "spins opposed in none of the Fe–Fe pairs at 3.98 Å and all at 4.85 Å", "energy_meV_per_magnetic_atom": 121}]}, "ground_state": {"method": "r²SCAN", "program": "dft", "energy_above_hull_meV_per_atom": 52}, "notes_on_the_results": {"notes": ["By their coarse meshes of k-points, the list's energies can be several meV off.", "The polarisation is averaged over about 0.1 eV, and is negative since it favours the minority spin.", "This is the lowest state found from six collinear starts. The list's distances and energies, per Fe, are from rougher runs with fewer k-points, on the structure relaxed from parallel spins. With the two compared states relaxed and with the full k-points, the best other state of short period (spins opposed in all of the pairs at 3.98 Å and half at 4.85 Å) lies 105 meV per Fe higher. An order that turns over less often, as with two layers up and two down, or unevenly, as with one spin in four, lies closer to parallel spins, at +66 meV per Fe in the rougher runs, but isn't counted as the best other state. The list leaves out further states, from +144 up."]}}